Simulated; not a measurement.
{"formula": "TlCu2SnCl8", "space_group": "P-1", "property": "band gap", "method": {"name": "HSE06, without phonons or spin–orbit coupling, but for the values that name the coupling", "program": "dft", "known_error": "In our tests on 44 magnetic insulators of 3d metals, HSE06 missed the measured gap, mostly an edge of absorption, by 0.7 eV on average, and was usually too wide."}, "notes": ["Whether the gap is direct is judged in the zone of the magnetic cell, which is twice as large as the crystal's primitive cell and folds its bands.", "That is with the moments along c, and is only an estimate, since a magnet's band edges may be other states in the two methods.", "The remaining notes are on the crystal's structure and ground state.", "r²SCAN binds monovalent Cu in halides too weakly against divalent Cu and the metal, by 0.3 to 0.5 eV for each Cu atom in our tests against measurement. So it makes the real CuCl, CuBr and CuI unstable, and halides with less Cu too stable.", "r²SCAN+rVV10 can choose the wrong magnetic order, or give one to a crystal that really has none."], "structure": {"cell": {"a": 6.064, "b": 6.462, "c": 8.274, "alpha": 73.42, "beta": 80.11, "gamma": 84.78}, "sites": [["Tl", "1a", 0, 0, 0], ["Cu", "2i", 0.4779, 0.5243, 0.8168], ["Sn", "1g", 0, 0.5, 0.5], ["Cl", "2i", 0.0872, 0.5214, 0.7803], ["Cl", "2i", 0.1659, 0.8391, 0.3595], ["Cl", "2i", 0.3623, 0.301, 0.4485], ["Cl", "2i", 0.5115, 0.7674, 0.9639]], "relaxed_in": "r²SCAN+rVV10", "starting_structure": "a calculated one from the Alexandria database"}, "values": {"band_gap_eV": 1.02, "gap_type": "indirect", "least_direct_gap_eV": 1.05, "band_gap_with_spin_orbit_eV": 1.02, "sizes_of_the_largest_moments_within_atomic_spheres_μB": {"Cu": 0.35}}, "ground_state": {"method": "r²SCAN+rVV10", "program": "dft", "energy_above_hull_meV_per_atom": 35, "band_gap_eV": 0.42, "band_gap_with_spin_orbit_eV": 0.42, "magnetic_order": "antiferromagnetic"}, "notes_on_the_results": {"notes": ["Spin–orbit coupling doesn't change the gap in r²SCAN+rVV10 on this structure, and so is taken not to change HSE06's.", "The coupling changes the ground state's gap by at most a third, and on average narrows its direct gaps by under a third of the least one, so the bands are taken not to be inverted by it."]}, "run_times": {"this_property": ["HSE06 single point with band energies (24 atoms, 18 k-points, bands at 7 k-points, spin-polarised): 1.7 min on 32 vCPUs (Intel Xeon)."]}}